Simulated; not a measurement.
{"formula": "ZnMoO4", "space_group": "P2_1/c", "property": "spin–orbit splittings at the band edges", "method": {"name": "r²SCAN with spin–orbit coupling", "program": "dft", "known_error": "In our tests on 11 semiconductors with no atom heavier than tellurium, r²SCAN's split-off energies were typically 5% under the measured ones (in Carrier and Wei, arXiv:cond-mat/0403409), while its gaps are usually too narrow, and its spin splittings have had only one test against measurement (Sakano et al., arXiv:1205.3005)."}, "notes": ["The bands, and so the gap, were made self-consistent with spin–orbit coupling, with no atom moved.", "The crystal has an inversion, which with time reversal keeps every level twofold, so no band's spins are split.", "Coordinates of k are in the reciprocal axes of the conventional cell.", "The remaining notes are on the crystal's structure and ground state.", "In a wide-gap oxide of Ti, V, Nb, Ta, Mo or W, the gap in r²SCAN is typically 0 to 15% below the measured edge of absorption, by our tests."], "caution": "The crystal's structure or ground state is in some doubt; see the notes after the results.", "values": {"r²SCAN_gap_without_the_coupling_eV": 3.65, "r²SCAN_gap_with_the_coupling_eV": 3.65, "valence_top_at": "near k = (0.12, 0, 0.25)", "conduction_bottom_at": "near k = (0.12, 0, −0.04)", "valence_spin_splitting_meV": 0, "valence_spin_splitting_coefficient_α_eV_Å": 0, "conduction_spin_splitting_meV": 0, "conduction_spin_splitting_coefficient_α_eV_Å": 0}, "measured": ["Measured on ZnMoO4 (P2/c): band gap 3.17 eV (powder, diffuse reflectance).", "Measured on ZnMoO4 (wolframite, P2/c): band gap 3.22 eV.", "Measured on ZnMoO4 (P2/c): optical gap 3.17 eV (at an unstated temperature, by optical absorption, on a powder of microcrystals)."], "structure": {"cell": {"a": 5.243, "b": 8.404, "c": 8.27, "beta": 113.31}, "sites": [["Zn", "4e", 0.0808, 0.0358, 0.3351], ["Mo", "4e", 0.3553, 0.6967, 0.5675], ["O", "4e", 0.124, 0.6359, 0.0135], ["O", "4e", 0.251, 0.5705, 0.3807], ["O", "4e", 0.3197, 0.5979, 0.7446], ["O", "4e", 0.305, 0.23, 0.3696]], "relaxed_in": "r²SCAN", "starting_structure": "a calculated one from the Alexandria database"}, "ground_state": {"method": "r²SCAN", "program": "dft", "energy_above_hull_meV_per_atom": 0, "magnetic_order": "none"}, "notes_on_the_results": {"notes": ["Without the coupling, neither edge is a threefold level that lies clear of the other bands, so no split-off energy is given.", "The remaining notes are on the crystal's structure and ground state.", "The crystal's relaxation moved far from the starting structure."]}, "run_times": {"this_property": ["r²SCAN+SOC single point with band energies (24 atoms, 36 k-points, with a search for the band edges over many further k-points): 28 s on 16 vCPUs (AMD EPYC)."]}}